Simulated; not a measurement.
{"formula": "C22H22O4", "space_group": "P-1", "property": "relaxed structure and formation energy", "method": {"name": "r²SCAN+rVV10", "program": "dft", "known_error": "On molecular and organic crystals with hydrogen in our tests, none with a Hubbard U, it put 14 formation energies 0.1 eV per atom below their measured enthalpies, and made volumes 5% too small, on average. Its competing phases and elements may have used any of our builds. Put on one zero, their energies agreed within 0.13 meV per atom in nine of ten, but about one magnetic run in fifty ended in another state."}, "notes": ["The hull is built from a list of measured and predicted phases of these elements, in the same method. Most of those were relaxed by a learned potential and then loosely by DFT, which in a few left the potential's cell as it was.", "The formation energy leaves out zero-point energy, which matters with so much hydrogen.", "The cohesive energy is relative to free atoms, and not to free molecules.", "An organic compound can lie far above the hull and still keep, since its bonds change only over high barriers.", "The groups are judged by their atoms' distances, and leave out bonds to metals.", "A label such as C1 counts that element's sites, in the structure's order.", "The formation energy is relative to graphite, H₂ molecules and O₂ molecules.", "Our list of phases has no other structure of this formula, so none was compared.", "In a crystal of molecules, the gap in r²SCAN+rVV10 was typically 35 to 45% narrower than by G₀W₀ in our tests."], "values": {"formation_energy_eV_per_atom": -0.179, "energy_above_hull_meV_per_atom": 182, "cohesive_energy_eV_per_atom": 5.02, "band_gap_eV": 2.22, "gap_is_direct": false, "least_direct_gap_eV": 2.41, "density_g_per_cm3": 1.39, "volume_Å3_per_atom": 8.73, "magnetic_order": "none", "covalent_groups_of_non_metals_per_formula_unit": {"C22H22O4": 1}, "dimensions_of_bonding": 0, "is_polar": false, "nearest_neighbours_Å": {"C–H": 1.08, "C–O": 1.22, "C–C": 1.35}, "neighbours": {"C1 and C7": "3 C at 1.39 to 1.50 Å", "C2, C4, C5, C6, C9 and C10": "1 H at 1.08 to 1.09 Å and 2 C at 1.35 to 1.47 Å (C–C–C 121 to 126°)", "C3": "2 O at 1.22 and 1.35 Å and 1 C at 1.47 Å", "C8": "2 H at 1.09 Å (108° apart), 1 O at 1.43 Å and 1 C at 1.50 Å (O–C–C 109°)", "C11": "3 H (2 at 1.09 and 1 at 1.10 Å) and 1 C at 1.50 Å", "H1, H2, H3, H4, H5, H6, H7, H8, H9, H10 and H11": "1 C at 1.08 to 1.10 Å", "O1": "2 C at 1.35 and 1.43 Å (115° apart)", "O2": "1 C at 1.22 Å"}, "lowest_mixture_of_other_formulas": [{"formula": "C", "share_of_atoms": 0.385}, {"formula": "CH4", "space_group": "I-43m", "share_of_atoms": 0.365, "formation_energy_eV_per_atom": -0.258, "structure_is_from": "the Materials Project"}, {"formula": "H2O", "space_group": "R-3", "share_of_atoms": 0.25, "formation_energy_eV_per_atom": -1.067, "structure_is_from": "the Materials Project"}], "energy_above_that_mixture_meV_per_atom": 182}, "measured": ["Measured at 296 K: a = 5.466 Å, b = 7.620 Å, c = 11.715 Å, α = 103.83°, β = 91.99° and γ = 101.95° (Journal of the American Chemical Society, 2002; COD 4114988). The relaxed volume is 9.3% smaller. In the measured cell, the relaxed fractional coordinates put every atom but H within 0.12 Å of its measured place, and every H within 0.51 Å. A measured place of H is often rough, above all where it was found with X-rays, which hardly see H and put it too near the atom that it is bonded to.", "Measured: volume 9.62 Å³/atom (296 K, diffraction)."], "structure": {"cell": {"a": 5.301, "b": 7.18, "c": 11.591, "alpha": 102.64, "beta": 93.18, "gamma": 101.87}, "sites": [["C", "2i", 0.0556, 0.3005, 0.0559], ["C", "2i", 0.0757, 0.4596, 0.2638], ["C", "2i", 0.0854, 0.1332, 0.7388], ["C", "2i", 0.1159, 0.02, 0.4709], ["C", "2i", 0.1306, 0.9714, 0.3527], ["C", "2i", 0.1874, 0.4354, 0.1575], ["C", "2i", 0.1714, 0.6478, 0.728], ["C", "2i", 0.181, 0.2818, 0.9426], ["C", "2i", 0.1896, 0.8091, 0.9365], ["C", "2i", 0.3016, 0.7828, 0.8301], ["C", "2i", 0.293, 0.6185, 0.6136], ["H", "2i", 0.1809, 0.568, 0.341], ["H", "2i", 0.2098, 0.4738, 0.5563], ["H", "2i", 0.2488, 0.4259, 0.9241], ["H", "2i", 0.2928, 0.0954, 0.5281], ["H", "2i", 0.3176, 1.0041, 0.3193], ["H", "2i", 0.2935, 0.9138, 0.015], ["H", "2i", 0.3486, 0.2154, 0.9466], ["H", "2i", 0.3762, 0.5266, 0.1546], ["H", "2i", 0.2623, 0.7275, 0.5643], ["H", "2i", 0.5018, 0.6336, 0.6298], ["H", "2i", 0.4951, 0.8669, 0.8265], ["O", "2i", 0.0042, 0.8361, 0.1539], ["O", "2i", 0.3116, 0.1891, 0.7243]], "relaxed_in": "r²SCAN+rVV10", "before_relaxation": {"source": "a measured one from the Crystallography Open Database", "space_group": "P-1", "cell": {"a": 5.466, "b": 7.62, "c": 11.715, "alpha": 103.83, "beta": 91.99, "gamma": 101.95}, "sites": [["C", "2i", 0.0519, 0.2994, 0.0534], ["C", "2i", 0.061, 0.4498, 0.259], ["C", "2i", 0.0839, 0.1393, 0.7361], ["C", "2i", 0.1113, 0.0113, 0.4696], ["C", "2i", 0.1239, 0.9559, 0.3533], ["C", "2i", 0.1735, 0.427, 0.1545], ["C", "2i", 0.175, 0.6523, 0.7332], ["C", "2i", 0.1782, 0.2789, 0.9402], ["C", "2i", 0.1826, 0.8049, 0.9401], ["C", "2i", 0.2955, 0.7791, 0.8336], ["C", "2i", 0.2991, 0.6228, 0.6187], ["H", "2i", 0.163, 0.55, 0.329], ["H", "2i", 0.189, 0.53, 0.5595], ["H", "2i", 0.24, 0.398, 0.924], ["H", "2i", 0.255, 0.074, 0.516], ["H", "2i", 0.272, 0.982, 0.325], ["H", "2i", 0.279, 0.898, 0.008], ["H", "2i", 0.307, 0.214, 0.944], ["H", "2i", 0.327, 0.499, 0.147], ["H", "2i", 0.3341, 0.7356, 0.5949], ["H", "2i", 0.4511, 0.5846, 0.6295], ["H", "2i", 0.454, 0.863, 0.825], ["O", "2i", 0.0014, 0.8268, 0.1563], ["O", "2i", 0.3033, 0.1882, 0.7206]]}}, "notes_on_the_results": {"notes": ["DFT reaches this structure both by itself and after a learned potential has taken the relaxation's first steps. No distortion of lower symmetry was looked for, except any that an order of spins or orbitals brings, so the crystal may be unstable against one.", "Its volume ends 9% smaller than in the measured structure from which it began. The calculation leaves out thermal and zero-point expansion.", "The strongest bonds, judged by their lengths, form separate C₂₂H₂₂O₄ groups, and the shortest contact between those is H–H at 2.21 Å. Between atoms other than H it is C–C at 3.22 Å.", "No moments survive from a start with parallel spins.", "The band gap is indirect, from the zone-boundary point k = (0.5, 0, −0.5) to the zone-boundary point k = (0, 0.5, −0.5). The least direct gap lies at a point near k = (0.49, −0.24, 0.46). Here k is in the reciprocal axes of the conventional cell."]}, "run_times": {"relaxation_and_ground_state": ["The learned potential PET-MAD, first guess at the structure, which DFT may not use (48 atoms): 36 s on 4 vCPUs (AMD EPYC).", "r²SCAN+rVV10 single point, 2 runs (48 atoms, 24 k-points, spin-polarised): 11 to 13 s each on 16 vCPUs (AMD EPYC).", "r²SCAN+rVV10 relaxation, 5 runs (48 atoms): from 9 s (24 k-points, 2 steps) to 18 s (105 k-points, 2 steps) on 16 vCPUs (AMD EPYC), summing to 68 s.", "r²SCAN+rVV10 single point with band energies, 3 runs (48 atoms, 24 k-points): from 7 s (bands at 30 k-points) to 14 s (bands at 108 k-points) on 16 vCPUs (AMD EPYC), summing to 29 s.", "Together these used 35 vCPU-minutes."]}}